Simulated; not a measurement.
{"formula": "BaPd2As2", "space_group": "I4/mmm", "property": "sound speeds, the Debye temperature, and rough estimates of the thermal conductivity", "method": {"name": "Christoffel's equation for sound, starting from the crystal as relaxed in rev-vdW-DF2", "program": "VASP 6.6.1", "run_in": "rev-vdW-DF2", "by_quantity": ["Debye temperature, longitudinal speed of sound, transverse speed of sound: rev-vdW-DF2, from the elastic constants"], "in_general": "The elastic constants, from strained cells in the ground state's own method, give the speeds and the Debye temperature. Cahill's model gives the conductivity of a glass, and Slack's formula a rough one for the crystal, with no scattering calculated and the anharmonicity guessed from Poisson's ratio. In our test on 51 measured crystals, with r²SCAN's elastic constants, Slack's was typically off by a factor of 2.6, either way. The ground state's own program gives the stresses. Our own scripts fit the elastic constants to them, and apply the published formulas."}, "caution": "Some of these results are doubtful; see the notes after them.", "values": {"longitudinal_sound_speed_of_a_polycrystal_in_km/s": 3.92, "shear_sound_speed_of_a_polycrystal_in_km/s": 2.1, "Debye_mean_of_the_sound_speeds_in_km/s": 2.33, "highest_sound_speed_in_any_direction_in_km/s": 4.21, "lowest_sound_speed_in_any_direction_in_km/s": 1.76, "acoustic_impedance_of_a_polycrystal_in_MRayl": 30.7, "Debye_temperature_from_the_elastic_constants_in_K": 250, "least_lattice_thermal_conductivity_at_300_K_by_Cahill's_model_in_W/(m_K)": 0.56, "lattice_thermal_conductivity_at_300_K_by_Slack's_formula_in_W/(m_K)": null}, "structure": {"cell": {"a": 4.509, "c": 10.427}, "sites": [["Ba", "2a", 0, 0, 0], ["Pd", "4d", 0, 0.5, 0.25], ["As", "4e", 0, 0, 0.3701]], "relaxed_in": "rev-vdW-DF2", "starting_structure": "a calculated one from the Materials Project"}, "notes_on_the_results": {"notes": ["Sound, from the elastic constants by VASP's rev-vdW-DF2: in a polycrystal 3.92 km/s lengthwise and 2.10 in shear, from a bulk modulus of 74.2 GPa, a shear modulus of 34.5 GPa and a density of 7.83 g/cm³. Its acoustic impedance is 30.7 MRayl.", "The three waves' speeds in km/s are 4.21, 2.27 and 1.78 along a; 3.49, 2.27 and 2.27 along c. Over all directions they range from 1.76 to 4.21.", "Debye temperature: 250 K, from a mean speed of 2.33 km/s, which is over the single crystal's directions and weights the slowest waves most.", "Cahill's model gives 0.56 W/(m K) at 300 K for the conductivity that its lattice would have as a glass, which is roughly the least that it could have.", "In rev-vdW-DF2 it is a metal, whose electrons carry and scatter heat, so Slack's estimate is left out.", "A strain moves atoms by up to 0.16 Å, so a constant may depend on the strain's size."]}, "run_times": {"this_calculation": ["The learned potential PET-OMat, finite-difference Hessian to precondition DFT's relaxation, 5 runs (5 atoms): 9 to 15 s each on 4 vCPUs, summing to 52 s.", "VASP, rev-vdW-DF2 relaxation in a fixed cell for the elastic constants, 5 runs (5 atoms, 15×15×15 k-mesh): from 5.9 min (2 steps) to 2.4 h (12 steps) on 16 vCPUs, summing to 5.0 h.", "VASP, rev-vdW-DF2 single point for the elastic constants (5 atoms, 15×15×15 k-mesh): 2.6 min on 16 vCPUs (AMD EPYC).", "Together these used 82 vCPU-hours."]}}